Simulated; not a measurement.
{"series": "Al(CH3)ClF* → Al(CH3)Cl* + F*, on the clean faces of conductors", "what_changes": "the face", "about": "These values are gathered from the members' own records, and the series may have further members that aren't given here. A pair of members is compared in the methods that have both. The methods disagree on it if two put it in opposite orders, each by more than any stated margin, and it's otherwise too close to tell if one is within that margin. Signs are counted likewise. A percentage is null where the mean size is within the margin. Agreement between methods doesn't show that they're right.", "quantities": [{"quantity": "the reaction's energy, in eV", "methods_and_checks": ["Plane-wave PAW DFT. rev-vdW-DF2 made the structures and vibrations, from starts that learned potentials proposed, and r²SCAN+rVV10, optB88-vdW and RPBE are single points on those structures. optB88-vdW is close kin to rev-vdW-DF2, so their agreement shows little, and RPBE has no dispersion, so it binds large fragments too weakly. A star marks what is adsorbed. Each fragment is alone in its cell on a clean face, where a film that grows is crowded and rough. Energies are electronic, with no zero-point energy unless they say so. Against 9 binding energies of H, O and small molecules on Ru, Rh and Ir, derived from measurements, the mean absolute error was 0.33 eV (29% of the mean size) in rev-vdW-DF2, 0.49 (43%) in r²SCAN+rVV10, 0.33 (29%) in optB88-vdW and 0.29 (25%) in RPBE. In rev-vdW-DF2, all of them were too strong. RPBE's error is mostly that of NH₃ and two alkanes, which it binds too weakly or not at all. In rev-vdW-DF2, 7 differences between them of over 0.2 eV (0.61 on average) were 25% off, and 100% had the right sign. So rev-vdW-DF2 missed our pass mark (0.2 eV and 25%, with differences under 50% off and 85% right in sign). Trends between faces are barely tested. No measured case had a halogen, a precursor or a large ligand, or was on Mo or a compound. In all 26 whole reactions that were checked against tabulated enthalpies (of metal halides, carbonyls and RuO₄), all four methods put the way from the gaseous precursor to the film too far uphill, by a mean 1.6 to 1.9 eV a molecule (47% to 57% of the mean size). Their spread doesn't show this error, and how it's shared among the steps is unknown."], "members": [{"member": "Al₃Ta(110)", "rev-vdW-DF2": 0.7, "r²SCAN+rVV10": 0.8, "optB88-vdW": 0.73, "RPBE": 0.64}, {"member": "Al₃Ti(110)", "rev-vdW-DF2": 0.43, "r²SCAN+rVV10": 0.48, "optB88-vdW": 0.45, "RPBE": 0.39}, {"member": "D0₂₃-ZrAl₃(110)", "rev-vdW-DF2": 0.26, "r²SCAN+rVV10": 0.3, "optB88-vdW": 0.3, "RPBE": 0.23}, {"member": "IrAl(110)", "rev-vdW-DF2": 0.81, "r²SCAN+rVV10": 0.98, "optB88-vdW": 0.76, "RPBE": 0.64}, {"member": "RhAl(110)", "rev-vdW-DF2": 0.7, "r²SCAN+rVV10": 0.79, "optB88-vdW": 0.68, "RPBE": 0.54}, {"member": "RuAl(100)", "rev-vdW-DF2": 0.76, "r²SCAN+rVV10": 0.97, "optB88-vdW": 0.73, "RPBE": 0.59}, {"member": "RuAl(110)", "rev-vdW-DF2": 0.6, "r²SCAN+rVV10": 0.64, "optB88-vdW": 0.63, "RPBE": 0.61}, {"member": "γ-TiAl(110)", "rev-vdW-DF2": 0.39, "r²SCAN+rVV10": 0.47, "optB88-vdW": 0.42, "RPBE": 0.41}], "agreement": {"margin": 0.05, "all methods but RPBE": {"on_each_member's_sign": {"agree": 8, "disagree": 0}, "on_each_pair's_order": {"agree": 21, "disagree": 0, "too_close_to_tell": 7}}, "all methods": {"on_each_member's_sign": {"agree": 8, "disagree": 0}, "on_each_pair's_order": {"agree": 18, "disagree": 1, "too_close_to_tell": 9}}, "r²SCAN+rVV10 against rev-vdW-DF2": {"on_each_member's_sign": {"agree": 8, "disagree": 0}, "on_each_pair's_order": {"agree": 25, "disagree": 0, "too_close_to_tell": 3}, "mean_difference": 0.0975, "mean_absolute_difference_as_percent_of_the_mean_size": 16.8, "mean_absolute_difference_in_changes_between_members_as_percent_of_their_mean_size": 30.3}, "optB88-vdW against rev-vdW-DF2": {"on_each_member's_sign": {"agree": 8, "disagree": 0}, "on_each_pair's_order": {"agree": 21, "disagree": 0, "too_close_to_tell": 7}, "mean_difference": 0.00625, "mean_absolute_difference_as_percent_of_the_mean_size": 5.4, "mean_absolute_difference_in_changes_between_members_as_percent_of_their_mean_size": 16.5}, "RPBE against rev-vdW-DF2": {"on_each_member's_sign": {"agree": 8, "disagree": 0}, "on_each_pair's_order": {"agree": 18, "disagree": 1, "too_close_to_tell": 9}, "mean_difference": -0.075, "mean_absolute_difference_as_percent_of_the_mean_size": 14.2, "mean_absolute_difference_in_changes_between_members_as_percent_of_their_mean_size": 39.9}}}, {"quantity": "the barrier, as the rise from the reactants to the highest of them, the top and the products, in eV", "methods_and_checks": ["Plane-wave PAW DFT. rev-vdW-DF2 made the structures and vibrations, from starts that learned potentials proposed, and r²SCAN+rVV10, optB88-vdW and RPBE are single points on those structures. optB88-vdW is close kin to rev-vdW-DF2, so their agreement shows little, and RPBE has no dispersion, so it binds large fragments too weakly. A star marks what is adsorbed. Each fragment is alone in its cell on a clean face, where a film that grows is crowded and rough. Energies are electronic, with no zero-point energy unless they say so. Against 15 barriers of small molecules on Ru, Rh, Ir and NiAl, derived from measurements (three are those of functionals that match molecular beams, one of them RPBE), the mean absolute error was 0.41 eV (46% of the mean size) in rev-vdW-DF2, 0.50 (55%) in r²SCAN+rVV10, 0.35 (39%) in optB88-vdW and 0.16 (18%) in RPBE. On average rev-vdW-DF2 put the 7 from the gas 0.56 eV (77%) too low, the 5 splittings on the surface 0.29 eV (31%) too low and the 3 recombinations 0.28 eV (22%) too high. In rev-vdW-DF2, 29 differences between them of over 0.2 eV (0.87 on average) were 58% off, and 86% had the right sign. So rev-vdW-DF2 missed our pass mark (0.2 eV and 25%, with differences under 50% off and 85% right in sign). RPBE met it. Trends between faces are barely tested. No measured case had a halogen, a precursor or a large ligand, or was on Mo or a silicide. In all 26 whole reactions that were checked against tabulated enthalpies (of metal halides, carbonyls and RuO₄), all four methods put the way from the gaseous precursor to the film too far uphill, by a mean 1.6 to 1.9 eV a molecule (47% to 57% of the mean size). Their spread doesn't show this error, and how it's shared among the steps is unknown."], "members": [{"member": "Al₃Ta(110)", "rev-vdW-DF2": 0.7, "r²SCAN+rVV10": 0.8, "optB88-vdW": 0.73, "RPBE": 0.64}, {"member": "Al₃Ti(110)", "rev-vdW-DF2": 0.56, "r²SCAN+rVV10": 0.66, "optB88-vdW": 0.57, "RPBE": 0.54}, {"member": "D0₂₃-ZrAl₃(110)", "rev-vdW-DF2": 0.48, "r²SCAN+rVV10": 0.58, "optB88-vdW": 0.5, "RPBE": 0.42}, {"member": "IrAl(110)", "rev-vdW-DF2": 1.05, "r²SCAN+rVV10": 1.09, "optB88-vdW": 1.08, "RPBE": 1.03}, {"member": "RhAl(110)", "rev-vdW-DF2": 0.77, "r²SCAN+rVV10": 0.87, "optB88-vdW": 0.74, "RPBE": 0.64}, {"member": "RuAl(100)", "rev-vdW-DF2": 1.0, "r²SCAN+rVV10": 1.21, "optB88-vdW": 0.97, "RPBE": 0.9}, {"member": "RuAl(110)", "note": "In DFT a rough band between a minimum of the reactants and one of the products showed no saddle above both, so the top is the highest minimum on it.", "rev-vdW-DF2": 0.6, "r²SCAN+rVV10": 0.64, "optB88-vdW": 0.63, "RPBE": 0.61}, {"member": "γ-TiAl(110)", "rev-vdW-DF2": 0.57, "r²SCAN+rVV10": 0.69, "optB88-vdW": 0.59, "RPBE": 0.54}], "agreement": {"margin": 0.05, "all methods but RPBE": {"on_each_member's_sign": {"agree": 8, "disagree": 0}, "on_each_pair's_order": {"agree": 23, "disagree": 1, "too_close_to_tell": 4}}, "all methods": {"on_each_member's_sign": {"agree": 8, "disagree": 0}, "on_each_pair's_order": {"agree": 21, "disagree": 1, "too_close_to_tell": 6}}, "r²SCAN+rVV10 against rev-vdW-DF2": {"on_each_member's_sign": {"agree": 8, "disagree": 0}, "on_each_pair's_order": {"agree": 24, "disagree": 0, "too_close_to_tell": 4}, "mean_difference": 0.101, "mean_absolute_difference_as_percent_of_the_mean_size": 14.1, "mean_absolute_difference_in_changes_between_members_as_percent_of_their_mean_size": 23.1}, "optB88-vdW against rev-vdW-DF2": {"on_each_member's_sign": {"agree": 8, "disagree": 0}, "on_each_pair's_order": {"agree": 23, "disagree": 0, "too_close_to_tell": 5}, "mean_difference": 0.01, "mean_absolute_difference_as_percent_of_the_mean_size": 3.5, "mean_absolute_difference_in_changes_between_members_as_percent_of_their_mean_size": 11.3}, "RPBE against rev-vdW-DF2": {"on_each_member's_sign": {"agree": 8, "disagree": 0}, "on_each_pair's_order": {"agree": 21, "disagree": 0, "too_close_to_tell": 7}, "mean_difference": -0.0512, "mean_absolute_difference_as_percent_of_the_mean_size": 7.5, "mean_absolute_difference_in_changes_between_members_as_percent_of_their_mean_size": 22.2}}}]}